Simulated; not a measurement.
{"formula": "AgCuAl2Te4", "space_group": "I-4", "property": "point defect", "of": {"defect": "Al vacancy", "site": ["Al", "2d", 0, 0.5, 0.75]}, "method": {"name": "HSE06 supercell at one k-point, with the atoms held where r²SCAN+rVV10 left them after a search in PBEsol, and corrected for its size", "program": "VASP 6.6.1, with our DFT code for the band gap and the permittivities, and pydefect 0.10.1 for the correction", "known_error": "This sort of defect wasn't checked systematically, but donors' levels deeper than 0.1 eV were 0.3 eV from measured ones on average, and anion vacancies' 0.5 eV."}, "notes": ["Charges from +1 to −3 were calculated, in a supercell of 48 atoms whose images lie 11.5 Å apart. There, at one mean-value k-point, away from Γ, VASP relaxed 27 defect structures with PBEsol, and then, with r²SCAN+rVV10, the best at each charge that the defect held. A relaxation stops, often at its first step in the second functional, once it is predicted to gain under 4 meV more in the first or 8 meV in the second, and that gain is counted. One that runs out of steps may have up to 50 meV left. The size correction (after Kumagai and Oba) uses a static permittivity of 9.7 to 9.9 by axis. Of two sites it is on the one that is lowest at a charge of −3, by 0.07 eV in PBEsol. Its other charges were started only there, and on another site its levels may differ.", "At a charge of −1 or above, the vacancy's holes can bond the anions around it in many ways. So further starting structures brought those anions together, or moved one towards the empty site. The most promising new structures, if any, were also relaxed in r²SCAN+rVV10, and count where it finds them clearly lower. A still lower one isn't ruled out.", "Each charge's spin was chosen at a k-point that splits degenerate levels, and in PBEsol unless another came close there, so a higher one may be the true one.", "The remaining notes are on the crystal's structure and ground state.", "r²SCAN+rVV10 puts Cu's and Ag's filled d levels too high, so such a compound's gap is typically 0.6 to 1.1 eV too narrow, and can close.", "With spin–orbit coupling a gap in r²SCAN+rVV10 is usually too narrow, so it needn't be nearer the real one than the gap without."], "caution": "Some of these results are doubtful; see the notes after them.", "structure": {"cell": {"a": 6.16, "c": 12.05}, "sites": [["Ag", "2a", 0, 0, 0], ["Cu", "2c", 0, 0.5, 0.25], ["Al", "2b", 0, 0, 0.5], ["Al", "2d", 0, 0.5, 0.75], ["Te", "8g", 0.2372, 0.2445, 0.3692]], "relaxed_in": "r²SCAN+rVV10", "starting_structure": "a calculated one from the Open Quantum Materials Database"}, "values": {"host_band_gap_eV": 2.12, "stable_charges": [0, -1, -2, -3], "transition_levels": [{"charges": "0/-1", "above_valence_band_eV": null, "below_conduction_band_eV": null}, {"charges": "-1/-2", "above_valence_band_eV": 0.7, "below_conduction_band_eV": 1.42}, {"charges": "-2/-3", "above_valence_band_eV": 1.1, "below_conduction_band_eV": 1.02}]}, "ground_state": {"method": "r²SCAN+rVV10", "program": "our DFT code", "energy_above_hull_meV_per_atom": 7, "magnetic_order": "none"}, "notes_on_the_results": {"notes": ["VASP then ran HSE06 on five of the defect's structures and on the perfect cell, with the atoms held. Those are the states that were stable in r²SCAN or might become so, and the hybrid hasn't tested any other charge. The valence-band top is the perfect cell's highest level, moved by r²SCAN's step from its k-point to the true top, and the gap of 2.1 eV is HSE06's by our DFT code. These values leave out spin–orbit coupling, which narrows the ground state's gap by 0.14 eV.", "A carrier is widely spread in the hybrid. In so small a cell its exchange with itself and the size correction then make its level too deep, so that isn't settled. In our tests such acceptors came out 0.15 to 0.35 eV deeper than measured.", "As the Fermi level rises through the gap, the defect's charge goes from 0 to −1, then −2, then −3. (0/−1) isn't settled, and came out 0.24 eV above the valence-band top and 1.88 eV below the conduction-band bottom. (−1/−2) lies 0.70 eV above the valence-band top and 1.42 eV below the conduction-band bottom. (−2/−3) lies 1.10 eV above the valence-band top and 1.02 eV below the conduction-band bottom. No positive state was found to be stable in the gap (though the crossing (+1/0) lies only 0.10 eV inside the valence band).", "Counting from the valence-band top, the study from r²SCAN+rVV10's energies, in the same gap, has (0/−1) not settled; (−1/−2) at 0.50 eV; (−2/−3) at 1.33 eV. Not all of that study's levels are settled.", "At a charge of −3, its 4 nearest Te (at first 2.64 Å away) move about 0.2 Å inwards. At a charge of −2, with one unpaired electron and 37% of the atoms' spin on two Te, its 4 nearest Te (at first 2.64 Å away) move about 0.15 Å inwards. At a charge of −1, with two unpaired electrons and 48% of the atoms' spin on four Te, its 4 nearest Te (at first 2.64 Å away) move about 0.15 Å inwards. At a charge of 0, with one unpaired electron, its 4 nearest Te (at first 2.64 Å away) move about 0.15 Å inwards.", "At a charge of 0 a carrier has a wide orbital, which in so small a cell gains up to 0.10 eV too much by exchange with itself, so it may be bound that much less."]}, "run_times": {"this_property": ["Our DFT code, r²SCAN single point, 2 runs (8 atoms): 10 s (36 k-points) and 19 s (200 k-points) on 4 vCPUs (AMD EPYC).", "Our DFT code, r²SCAN single point with band energies, 3 runs (8 atoms): from 14 s (36 k-points, bands at 18 k-points) to 20 s (36 k-points, bands at 62 k-points) on 4 vCPUs (AMD EPYC), summing to 48 s.", "Our DFT code, HSE06 single point with band energies (8 atoms, 4×4×4 k-mesh, bands at 2 k-points): 80 s on 16 vCPUs (AMD EPYC).", "Our DFT code, r²SCAN DFPT Γ-point phonons, permittivity and Born charges with their ground state (8 atoms, 75 k-points, 6×6×6 k-mesh for the density and further k-points of its own for the field's response): 62 s on 16 vCPUs (AMD EPYC).", "pydefect, finite-size charge corrections, 31 runs: 2 to 3 s each on 4 vCPUs, summing to 66 s.", "Its runs, timed or not, include those on the perfect crystal, and the semilocal search for the defect's structures."]}}